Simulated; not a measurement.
{"material": "amorphous SiO₂/largely crystalline HfO₂ with an oxide layer of Ho, at 10.9×10¹⁴ cations/cm²", "family": "thinner and thicker dipole layers between amorphous silica and largely crystalline hafnia", "design": {"dopant": "Ho", "codopant": null, "share": 50, "cations": 12}, "added_cations_1e14_per_cm2": {"Ho": 10.88}, "method": "Learned potentials made this structure. NEP89 quenched the two films, and PET-MAD relaxed them, and then, with every mass set to 25 u, melted the middle of the stack at 5000 K, held it at 3200 K for 4.5 ps, cooled it to 1400 K in 9 ps and then to 100 K, and relaxed it. r²SCAN in our DFT code at 500 eV (PAW, Γ point, dipole correction) then relaxed it for up to 12 steps, towards 0.12 eV/Å. Atoms tagged 0 stayed where the potentials put them, and those tagged 2 moved as one body. The undoped stacks' and crystalline oxides' values were calculated beforehand in our DFT code, with the same PAW files. A threshold shift is the vacuum step of a blank, which is the same stack with a layer of HfO₂, less this stack's. The learned potential is poor for open 4f shells, so it melted Y in place of Ho, and only the DFT relaxation tells the two apart. There Ho is trivalent, with its 4f electrons held in the core, so their levels are left out of the gap. The blank's layer has as many cations as this one. What HSE06 adds to the blank is taken from a blank with eight. No cell was tested for whether bonds still join the silica to the hafnia.", "check_against_measurements": "At this dose the method failed its check. With La, Al and Y, mean shifts from the blank were 0.37 V off, where predicting no shift gives 0.29, though the three came out in the measured order. From the stack with no layer, which wasn't the check's zero, they were 0.20 V off. The measured values were interpolated or scaled from other doses, and the other elements and quantities are unchecked at this one. No measured shift was compared for Ho.", "limits": "There is no silicon channel, gate metal or fixed charge, and the layer was put at the interface by hand. The potentials have no explicit long-range electrostatics. PET-MAD's energies favour large dipoles more than r²SCAN's do, so it probably exaggerates differences between layers. The slab's free faces can set its gap. The melt's height is fixed by an assumed volume for each oxide, which the added thickness mostly repeats.", "note": "This is one small glass. Its step scatters from glass to glass by 0.6 to 1.2 V, depending on the layer, so only the mean of many is a prediction. A state's shares are as our DFT code divides it among the atoms, and another division would give other shares.", "caution": "Some of these results are doubtful; see the notes after them.", "zero_of_the_shifts": "The blank only adds HfO₂ to HfO₂, which should shift nothing, yet its vacuum step lies 0.41 ± 0.05 V from that of the stack with no layer, for an unknown cause. So the zero of these shifts is unsure by about that much, and those from the blank were mostly more negative than the measured ones.", "threshold_shift_of_all_cells_V": {"mean": -0.715, "standard_error": 0.075, "cells": 128, "mean_from_the_stack_with_no_layer": -0.305}, "r2SCAN": {"vacuum_step_hafnia_less_silica_eV": -1.6, "slab_gap_eV": 4.448, "highest_filled_state_shares": {"O": 0.96, "Si": 0.04, "Hf": 0.0, "Ho": 0.0}, "lowest_empty_state_shares": {"O": 0.52, "Si": 0.01, "Hf": 0.34, "Ho": 0.14}, "threshold_shift_V": 0.129, "largest_force_left_eV_per_angstrom": 0.047, "dopants": {"Ho": {"effective_coordination_number": 5.16, "oxygen_bond_angstrom": 2.261, "share_of_its_oxygens_on_Si": 0.44, "share_of_its_oxygens_on_Hf": 0.51}}, "Si_O_Si_bridges": 40, "oxygens_on_one_Si": 16, "O_O_bonds": 0}, "structure_from_the_learned_potentials": {"cell_angstrom": [10.5, 10.5, 30.0], "elements": "O O O O O Si Si O Si Si Si O Si Si O O O Si O Si Si O O Si Si Si O O O O O Si O O O O O O O O Si O O O Si O O O O O O O O Si O O O Si Si O Si Si Si O Si O Si O O O O O Hf O O O Hf O Hf O O O O O O O Hf O O O Hf Hf O O O O Hf O O O O O O Hf Hf O Hf O Hf O O Hf O O Hf Hf O O Hf O Hf O Hf O Hf O Hf O O Hf O Hf O O Hf O O O O O O O Hf Hf O O Ho O Ho Ho O Ho O O O O Ho Ho Ho O Ho Ho O Ho O O O O O O Ho O Ho O", "tags": "101011000000111100101101001100010011001110100001010111001011010010110110211222221212112212212221212111111112222111222112211211122212121221211211111111111111111111111111111111", "positions_angstrom": [[9.412, 7.364, 10.091], [6.463, 9.793, 5.032], [8.824, 5.96, 14.949], [7.145, 3.904, 5.412], [3.096, 8.795, 17.142], [9.354, 0.776, 8.793], [5.062, 9.721, 5.87], [4.737, 3.018, 5.956], [2.286, 0.317, 5.949], [1.471, 7.931, 7.218], [6.609, 5.971, 8.305], [3.157, 4.156, 7.686], [2.709, 2.832, 11.521], [8.532, 6.068, 10.532], [1.14, 8.15, 8.793], [2.643, 4.149, 12.495], [5.326, 6.929, 7.93], [5.747, 4.28, 6.147], [0.912, 8.437, 11.367], [3.699, 2.698, 7.145], [0.09, 8.527, 9.972], [6.34, 1.428, 10.452], [3.79, 0.089, 5.313], [3.419, 7.275, 16.718], [8.681, 3.822, 5.98], [6.807, 9.943, 8.299], [9.912, 9.991, 9.646], [6.436, 9.953, 12.323], [4.597, 8.189, 5.76], [6.177, 4.528, 7.698], [0.676, 4.201, 8.324], [4.807, 1.719, 9.958], [8.748, 3.639, 7.6], [8.982, 10.395, 5.092], [4.671, 0.587, 15.819], [7.023, 6.01, 9.881], [1.889, 9.407, 6.661], [8.011, 6.479, 7.584], [9.756, 2.177, 9.52], [7.753, 0.743, 8.58], [2.136, 4.32, 9.002], [4.516, 2.015, 8.364], [4.254, 6.177, 17.636], [9.978, 0.842, 7.309], [9.97, 1.032, 5.693], [5.452, 10.163, 7.409], [8.366, 7.775, 5.27], [2.116, 2.991, 10.013], [2.732, 6.909, 6.966], [4.335, 2.806, 11.132], [0.962, 0.732, 5.085], [4.331, 7.304, 15.354], [4.333, 0.202, 10.483], [3.914, 7.502, 13.786], [9.45, 2.54, 5.333], [2.49, 1.681, 6.823], [6.474, 9.301, 9.735], [7.912, 9.303, 5.611], [5.945, 10.357, 10.892], [4.784, 6.431, 12.963], [9.066, 6.73, 6.324], [9.012, 5.223, 13.504], [4.341, 6.862, 6.621], [4.889, 5.607, 5.716], [8.184, 2.583, 14.605], [9.337, 5.275, 5.642], [9.749, 3.671, 8.873], [3.846, 0.657, 19.257], [0.046, 7.358, 6.654], [2.288, 5.591, 9.945], [9.301, 4.715, 10.048], [7.828, 9.237, 7.244], [9.402, 9.465, 23.428], [9.084, 5.971, 21.173], [6.31, 4.339, 18.991], [0.015, 0.715, 23.149], [6.734, 7.714, 24.519], [5.582, 2.464, 24.958], [4.143, 2.463, 23.439], [2.774, 9.456, 24.901], [9.167, 9.514, 21.267], [0.33, 5.965, 24.964], [0.092, 4.904, 13.292], [5.583, 5.968, 24.958], [4.036, 9.105, 13.517], [9.086, 2.417, 21.193], [6.735, 4.215, 24.524], [2.773, 5.959, 24.912], [3.861, 9.602, 21.367], [0.016, 4.213, 23.152], [9.4, 2.465, 23.431], [10.267, 5.988, 19.429], [2.737, 0.713, 22.954], [5.263, 4.213, 23.143], [2.774, 2.455, 24.917], [3.877, 7.787, 19.621], [9.401, 5.965, 23.427], [3.894, 2.404, 21.232], [0.331, 2.462, 24.968], [6.347, 7.965, 19.015], [8.945, 7.912, 19.306], [1.356, 2.456, 20.893], [8.953, 4.209, 19.165], [5.043, 2.481, 19.504], [7.704, 7.75, 20.855], [6.007, 4.414, 15.403], [5.073, 9.477, 19.771], [5.264, 7.711, 23.133], [4.146, 5.961, 23.438], [2.74, 7.701, 22.953], [8.022, 2.468, 24.896], [2.355, 7.654, 20.896], [3.777, 4.24, 19.442], [1.581, 0.459, 14.977], [1.483, 7.71, 24.538], [1.481, 4.21, 24.544], [7.99, 4.215, 22.94], [1.356, 9.47, 21.025], [5.004, 6.02, 19.569], [7.99, 0.719, 22.939], [6.731, 0.715, 24.522], [6.571, 6.028, 20.909], [2.458, 0.716, 20.802], [8.022, 9.465, 24.889], [2.365, 4.238, 20.901], [1.263, 5.918, 21.096], [7.795, 0.712, 20.796], [2.738, 4.202, 22.96], [0.332, 9.462, 24.966], [4.147, 9.461, 23.43], [6.576, 9.476, 21.145], [1.483, 0.711, 24.54], [9.012, 0.485, 19.136], [0.018, 7.715, 23.144], [7.701, 4.222, 20.719], [5.583, 9.465, 24.952], [8.022, 5.968, 24.891], [10.058, 9.23, 17.278], [7.992, 7.712, 22.937], [4.402, 2.685, 17.545], [3.834, 5.917, 21.305], [5.261, 0.715, 23.137], [5.298, 2.533, 15.788], [10.489, 9.415, 19.469], [6.392, 0.476, 19.055], [9.6, 1.84, 14.316], [0.052, 7.175, 15.889], [8.059, 3.869, 13.574], [7.794, 9.42, 17.855], [2.7, 4.338, 17.421], [1.147, 4.405, 19.047], [5.061, 4.411, 13.33], [6.599, 2.456, 20.809], [7.671, 9.725, 15.768], [0.096, 8.75, 14.332], [1.026, 7.632, 19.26], [9.86, 10.377, 15.387], [10.378, 2.432, 19.279], [1.48, 6.043, 11.898], [8.181, 2.94, 16.213], [7.776, 4.893, 16.903], [2.762, 0.506, 16.962], [8.452, 6.019, 12.164], [1.826, 9.575, 13.127], [9.592, 6.07, 17.502], [1.641, 2.663, 16.587], [2.115, 1.588, 12.38], [2.328, 7.266, 13.481], [6.762, 1.762, 14.392], [2.051, 6.356, 16.442], [5.961, 10.061, 14.395], [1.223, 0.557, 18.987], [1.483, 2.603, 14.338], [3.806, 3.12, 14.666]]}, "structure_after_r2SCAN": {"cell_angstrom": [10.5, 10.5, 30.0], "elements": "O O O O O Si Si O Si Si Si O Si Si O O O Si O Si Si O O Si Si Si O O O O O Si O O O O O O O O Si O O O Si O O O O O O O O Si O O O Si Si O Si Si Si O Si O Si O O O O O Hf O O O Hf O Hf O O O O O O O Hf O O O Hf Hf O O O O Hf O O O O O O Hf Hf O Hf O Hf O O Hf O O Hf Hf O O Hf O Hf O Hf O Hf O Hf O O Hf O Hf O O Hf O O O O O O O Hf Hf O O Ho O Ho Ho O Ho O O O O Ho Ho Ho O Ho Ho O Ho O O O O O O Ho O Ho O", "tags": "101011000000111100101101001100010011001110100001010111001011010010110110211222221212112212212221212111111112222111222112211211122212121221211211111111111111111111111111111111", "positions_angstrom": [[9.327, 7.412, 9.863], [6.463, 9.793, 5.032], [8.607, 6.005, 14.712], [7.145, 3.904, 5.412], [2.725, 8.94, 16.755], [9.325, 0.81, 8.778], [5.062, 9.721, 5.87], [4.737, 3.018, 5.956], [2.286, 0.317, 5.949], [1.471, 7.931, 7.218], [6.609, 5.971, 8.305], [3.157, 4.156, 7.686], [2.56, 2.767, 11.406], [8.534, 6.12, 10.413], [1.145, 8.181, 8.776], [2.374, 4.12, 12.293], [5.326, 6.929, 7.93], [5.747, 4.28, 6.147], [0.762, 8.393, 11.287], [3.699, 2.698, 7.145], [0.019, 8.546, 9.874], [6.282, 1.421, 10.457], [3.79, 0.089, 5.313], [3.106, 7.431, 16.346], [8.681, 3.822, 5.98], [6.807, 9.943, 8.299], [9.878, 10.026, 9.617], [6.346, 9.907, 12.273], [4.597, 8.189, 5.76], [6.177, 4.528, 7.698], [0.676, 4.201, 8.324], [4.756, 1.71, 9.952], [8.748, 3.639, 7.6], [8.982, 10.395, 5.092], [4.252, 0.712, 15.505], [6.996, 5.987, 9.876], [1.889, 9.407, 6.661], [8.011, 6.479, 7.584], [9.737, 2.198, 9.525], [7.723, 0.768, 8.573], [2.134, 4.316, 8.97], [4.516, 2.015, 8.364], [3.931, 6.32, 17.239], [9.978, 0.842, 7.309], [9.97, 1.032, 5.693], [5.452, 10.163, 7.409], [8.366, 7.775, 5.27], [2.121, 2.911, 9.86], [2.732, 6.909, 6.966], [4.228, 2.759, 11.158], [0.962, 0.732, 5.085], [4.117, 7.529, 15.042], [4.282, 0.183, 10.412], [3.619, 7.586, 13.482], [9.45, 2.54, 5.333], [2.49, 1.681, 6.823], [6.467, 9.288, 9.719], [7.912, 9.303, 5.611], [5.879, 10.335, 10.846], [4.397, 6.455, 12.654], [9.066, 6.73, 6.324], [8.867, 5.215, 13.329], [4.341, 6.862, 6.621], [4.889, 5.607, 5.716], [7.895, 2.662, 14.318], [9.337, 5.275, 5.642], [9.753, 3.681, 8.86], [3.435, 0.837, 18.836], [0.046, 7.358, 6.654], [2.249, 5.572, 9.932], [9.329, 4.756, 10.017], [7.828, 9.237, 7.244], [8.934, 9.656, 22.986], [8.646, 6.144, 20.754], [5.902, 4.473, 18.616], [-0.453, 0.906, 22.707], [6.266, 7.906, 24.077], [5.114, 2.656, 24.516], [3.675, 2.654, 22.997], [2.306, 9.648, 24.459], [8.728, 9.715, 20.836], [-0.138, 6.156, 24.522], [-0.066, 4.77, 13.234], [5.115, 6.159, 24.516], [3.732, 9.17, 13.13], [8.662, 2.608, 20.728], [6.267, 4.407, 24.082], [2.305, 6.151, 24.47], [3.423, 9.784, 20.92], [-0.452, 4.404, 22.71], [8.932, 2.656, 22.989], [9.861, 6.162, 19.046], [2.269, 0.904, 22.511], [4.795, 4.404, 22.7], [2.306, 2.647, 24.475], [3.485, 7.953, 19.203], [8.933, 6.156, 22.985], [3.438, 2.594, 20.811], [-0.137, 2.654, 24.526], [5.955, 8.15, 18.608], [8.546, 8.094, 18.916], [0.91, 2.63, 20.422], [8.542, 4.386, 18.721], [4.623, 2.659, 19.12], [7.263, 7.928, 20.426], [5.742, 4.461, 15.045], [4.658, 9.659, 19.341], [4.796, 7.902, 22.691], [3.678, 6.152, 22.996], [2.272, 7.892, 22.511], [7.554, 2.66, 24.454], [1.942, 7.834, 20.453], [3.356, 4.417, 19.024], [1.158, 0.535, 14.721], [1.015, 7.902, 24.096], [1.013, 4.401, 24.102], [7.522, 4.406, 22.497], [0.93, 9.652, 20.601], [4.596, 6.173, 19.169], [7.522, 0.91, 22.497], [6.263, 0.907, 24.08], [6.149, 6.203, 20.494], [2.024, 0.896, 20.363], [7.554, 9.657, 24.447], [1.922, 4.412, 20.457], [0.832, 6.102, 20.679], [7.382, 0.901, 20.353], [2.27, 4.394, 22.518], [-0.136, 9.654, 24.523], [3.679, 9.652, 22.988], [6.143, 9.664, 20.72], [1.015, 0.902, 24.098], [8.618, 0.666, 18.695], [-0.45, 7.907, 22.702], [7.286, 4.381, 20.286], [5.115, 9.656, 24.51], [7.554, 6.16, 24.449], [9.68, 9.356, 16.888], [7.525, 7.904, 22.494], [4.001, 2.865, 17.182], [3.386, 6.096, 20.873], [4.793, 0.906, 22.695], [4.93, 2.627, 15.476], [10.084, 9.595, 19.05], [5.999, 0.655, 18.631], [9.283, 1.889, 13.975], [-0.233, 7.336, 15.616], [7.818, 3.943, 13.267], [7.42, 9.558, 17.507], [2.333, 4.482, 17.009], [0.742, 4.585, 18.607], [4.724, 4.453, 13.042], [6.166, 2.621, 20.427], [7.3, 9.744, 15.444], [-0.235, 8.818, 14.017], [0.626, 7.809, 18.832], [9.444, 10.422, 14.992], [9.973, 2.612, 18.797], [1.271, 6.035, 11.795], [8.022, 3.088, 15.9], [7.492, 5.012, 16.547], [2.322, 0.651, 16.614], [8.564, 6.169, 12.03], [1.545, 9.66, 12.938], [9.204, 6.288, 17.154], [1.24, 2.797, 16.257], [1.901, 1.542, 12.222], [2.022, 7.316, 13.358], [6.475, 1.822, 14.191], [1.756, 6.494, 16.066], [5.574, 10.09, 14.211], [0.82, 0.727, 18.55], [1.058, 2.694, 14.059], [3.442, 3.265, 14.416]]}, "notes_on_the_results": {"known_limit": "Where our DFT code holds a lanthanide's 4f shell in the core, it uses pslibrary's PAW files with an added f projector. That projector was set by agreement with VASP, so a repeat in VASP isn't wholly independent. "}, "run_times": ["melt and quench of 2 cells with the learned potential PET-MAD, 64 runs (174 atoms): 2,765 to 5,926 s each on 4 vCPUs (AMD EPYC, Intel Xeon).", "r²SCAN relaxation in our DFT code, 128 runs (174 atoms): 174 to 1,104 s each on 16 vCPUs (AMD EPYC, Intel Xeon).", "HSE06 single point in our DFT code, 4 runs (174 atoms): 585 to 1,023 s each on 16 vCPUs (AMD EPYC, Intel Xeon)."]}